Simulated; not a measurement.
{"formula": "La2MgGeO6", "space_group": "R-3", "property": "point defect", "of": {"defect": "Sb on Ge's site"}, "method": {"name": "r²SCAN supercell at one k-point, searched from several starting structures in PBEsol, relaxed in VASP, given its energies by single points in our DFT code, corrected for its size, and set against HSE06's band edges", "program": "VASP 6.6.1 for the supercells' structures, with our DFT code for their energies, our DFT code for the band edges and the permittivity, and pydefect 0.10.1 for the correction", "known_error": "Twenty donors' levels were 0.15 eV from measured ones on average, but the seven deeper than 0.1 eV were 0.4 off and the worst 1.4; formation energies were 0.5 eV off for Schottky and Frenkel pairs, nearly all in halides, and a like calculation of neutral oxygen vacancies was 0.8 eV off. All those tests but the oxygen vacancies' had VASP's energies for the supercells, and not our DFT code's. The cells weren't relaxed again in our DFT code, which would usually change the energies only slightly."}, "notes": ["Charges from +1 to −3 were calculated, in a supercell of 70 atoms whose images lie 9.5 Å apart. There, at one mean-value k-point, away from Γ, VASP relaxed 15 defect structures with PBEsol, and then, with r²SCAN, the best at each charge that the defect held. A relaxation stops, often at its first step in the second functional, once it is predicted to gain under 4 meV more in the first or 8 meV in the second, and that gain is counted. One that runs out of steps may have up to 50 meV left. The size correction (after Kumagai and Oba) uses a static permittivity of 22 to 33 by axis.", "The remaining notes are on the crystal's structure and ground state.", "The gap in r²SCAN is typically 20 to 30% too narrow, by our tests."], "caution": "Some of these results are doubtful; see the notes after them.", "structure": {"cell": {"a": 5.521, "c": 13.334}, "sites": [["La", "6c", 0, 0, 0.2506], ["Mg", "3a", 0, 0, 0], ["Ge", "3b", 0, 0, 0.5], ["O", "18f", 0.0148, 0.4494, 0.2477]], "relaxed_in": "r²SCAN", "starting_structure": "a measured one from the Crystallography Open Database"}, "values": {"host_band_gap_eV": 6.0, "stable_charges": null, "transition_levels": [{"charges": "+1/0", "above_valence_band_eV": null, "below_conduction_band_eV": null}], "formation_energy_with_fermi_level_at_valence_band_top_eV": {"+1": -2.77, "0": null}, "formation_energy_with_fermi_level_in_mid_gap_eV": 0.22, "growth_for_these_energies": {"favours_the_defect": "most", "chemical_potentials_from_elements_at_0_K_eV": {"Sb": 0.0, "Ge": -1.21}, "in_equilibrium_with": ["elemental Sb", "solid La₃SbO₇ from the Materials Project", "solid La₃Sb₅O₁₂ from the Materials Project", "solid La₃Mg₂SbO₉ (structure by analogy)"]}, "unpaired_electrons": {"+1": 0, "0": 1}}, "ground_state": {"method": "r²SCAN", "program": "our DFT code", "energy_above_hull_meV_per_atom": 0, "magnetic_order": "none"}, "notes_on_the_results": {"notes": ["Aligned by the mean electrostatic potential, HSE06's valence-band top lies 0.76 eV below r²SCAN's, and its conduction-band bottom 0.32 eV above r²SCAN's, whose gap is 4.91 eV with the supercell's settings. Unless it is said below, a deep level stays put while those edges move, so its depth changes by that edge's shift.", "The formation energies and levels are from single points in our DFT code with r²SCAN, at the same k-point, on the structures that VASP relaxed: the perfect cell's and the defect's at charges of +1, 0, −1, −2 and −3, and also as the trapped electron distorts it. The elements' energies are our DFT code's too, as the chemical potentials are. The structures, the spins, the orbitals that decide which states count and the relaxation that follows a capture are VASP's. So are r²SCAN's own gap and band edges above.", "At a charge of +1, it has 6 O at 1.96 Å, where Ge had 6 O at 1.89 Å. At a charge of −1, it has 6 O at 2.08 to 2.21 Å, where Ge had 6 O at 1.89 Å. At a charge of −2, with one unpaired electron and 64% of the atoms' spin on two La, it has 6 O at 2.08 to 2.27 Å, where Ge had 6 O at 1.89 Å, and 3 O atoms have moved 0.6 to 0.8 Å off their sites. At a charge of −3, it has 6 O at 2.10 to 2.39 Å, where Ge had 6 O at 1.89 Å, and lies 0.3 Å off the site, and 3 O atoms have moved 0.7 to 0.8 Å off their sites.", "The following capture's numbers are only for information, and aren't settled, since the energy of one of its two charges isn't. At a charge of 0 the defect can capture a hole from the valence-band top, which frees 5.02 eV. The atoms then move, by 3.2 amu^½ Å in mass-weighted distance, and give 2.06 eV to phonons, so the emission peaks at 2.95 eV. Of that relaxation, 0.37 eV is the correction for the cell's size, mostly for the ions' polarisation beyond it. The motion and its forces are only those within the cell. By the forces that set off that motion, the phonons' mean energy is 56 meV, and so the Huang–Rhys factor is 37. That makes the band 0.80 eV wide at half its height in the cold, and 0.90 eV at 300 K. The two states' parabolas cross 1.1 eV up, which is the classical barrier to capture without light. Any error in HSE06's gap passes into these energies. This capture is at the level (+1/0), 5.02 eV above the valence-band top and 0.98 eV below the conduction-band bottom. That isn't among the levels above, since the state at a charge of 0 misses being stable by 0.24 eV where it comes nearest. In that state the electron traps itself. 30% of its orbital is on one Sb, with 45% in all on three O nearby. The Sb's 6 bonds to O, of 1.96 Å, lengthen by between 0.06 and 0.13 Å. The Sb moves 0.18 Å relative to those neighbours.", "Much of the conduction-band bottom lies on La, whose 4f levels r²SCAN misplaces, so the defect's levels are less sure than usual. Not every starting structure settled in the search for a distortion that traps an electron at a charge of +1, so a lower state at a charge of 0 may have been missed.", "The charge 0 misses being stable by 0.24 eV. But its electron is taken to move with the conduction-band bottom from r²SCAN to HSE06, which adds 0.32 eV, while those at −1 aren't, in much the same structure. So it may be stable, and its energy and levels aren't settled. Whether a charge more negative than 0 is stable isn't known, since that turns on an energy that this method can't give.", "These numbers aren't settled, and are only for information. The charges that came out stable are +1, −1, −2 and −3. With the Fermi level at the valence-band top, the formation energy came out at 2.24 eV at a charge of 0, 6.77 eV at −1, 12.46 eV at −2 and 18.28 eV at −3. A localised carrier's energy is from an orbital of the distorted cell without it, and moves with its band edge from r²SCAN to HSE06. Counted from the valence-band top, the runs put the level (+1/−1) at 4.77 eV, the level (−1/−2) at 5.70 eV and the level (−2/−3) at 5.82 eV.", "O₂ is taken as no richer than at 1000 K and 1 bar, and all else is at 0 K. With the Fermi level less than 2.77 eV above the valence-band top its energy is below zero, so it would form until it had pushed the Fermi level back.", "Only the nearest neighbours are listed, so longer bonds may be left out. HSE06 often makes so wide a gap too narrow, by a few tenths of an eV or, in the widest, by over 2 eV, so levels may lie further from one edge or both than is given, and one just inside the true gap may be missed. The edges' error also passes into the formation energies of charged states, and of those with a shallow or localised carrier.", "The remaining notes are on the crystal's structure and ground state.", "The crystal's relaxation began in space group R3 with 10 atoms in the primitive cell, and ended within 0.03 Å of the higher symmetry of space group R-3."]}, "run_times": {"this_property": ["Our DFT code, r²SCAN single point, 9 runs: from 4 s (10 atoms, 80 k-points) to 68 s (70 atoms, 1 k-point, spin-polarised, charged cell) on 4 vCPUs, summing to 5.4 min.", "Our DFT code, HSE06 single point with band energies (10 atoms, 50 k-points, bands at 3 k-points): 28 s on 16 vCPUs (AMD EPYC).", "Our DFT code, r²SCAN single point with band energies, 2 runs (10 atoms, 162 k-points): 7 s (bands at 4 k-points) and 17 s (bands at 17 k-points) on 4 vCPUs.", "Our DFT code, r²SCAN DFPT Γ-point phonons, permittivity and Born charges with their ground state (10 atoms, 80 k-points, further k-points of its own for the field's response): 17 s on 16 vCPUs (AMD EPYC).", "pydefect, finite-size charge corrections, 25 runs: 2 to 5 s each on 4 vCPUs, summing to 58 s.", "Its runs, timed or not, include those on the perfect crystal, and any on an element, but not those behind its hull of competing phases."]}}